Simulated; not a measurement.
{"formula": "BaLa2ZnS5", "space_group": "I4/mcm", "property": "point defect", "of": {"defect": "Y on Ba's site"}, "method": {"name": "DD-RSH-CAM supercell at one k-point, with the atoms held where r²SCAN left them after a search in PBEsol, and corrected for its size", "program": "VASP 6.6.1, with our DFT code for the band gap and the permittivities, and pydefect 0.10.1 for the correction", "known_error": "Seventeen donors' levels were 0.19 eV from measured ones on average, but the six deeper than 0.1 eV were 0.4 off and the worst 1.7."}, "notes": ["Charges from +1 to −1 were calculated, in a supercell of 72 atoms whose images lie 11.3 Å apart. There, at one mean-value k-point, away from Γ, VASP relaxed ten defect structures with PBEsol, and then, with r²SCAN, the best at each charge that the defect held. A relaxation stops, often at its first step in the second functional, once it is predicted to gain under 4 meV more in the first or 8 meV in the second, and that gain is counted. One that runs out of steps may have up to 50 meV left. The size correction (after Kumagai and Oba) uses a static permittivity of 20 to 22 by axis.", "Only the nearest neighbours are listed, so longer bonds may be left out.", "A shallow level's depth isn't the hybrid's own, since the model takes its mass and permittivity from the study in r²SCAN.", "The remaining notes are on the crystal's structure and ground state.", "The gap in r²SCAN is typically 20 to 30% too narrow, by our tests."], "caution": "Some of these results are doubtful; see the notes after them.", "values": {"host_band_gap_eV": 2.62, "stable_charges": [1, 0], "transition_levels": [{"charges": "+1/0", "above_valence_band_eV": 2.61, "below_conduction_band_eV": 0.02, "kind": "shallow donor"}]}, "structure": {"cell": {"a": 8.009, "c": 13.671}, "sites": [["Ba", "4a", 0, 0, 0.25], ["La", "8h", 0.1632, 0.6632, 0], ["Zn", "4b", 0, 0.5, 0.25], ["S", "4c", 0, 0, 0], ["S", "16l", 0.1495, 0.6495, 0.3633]], "relaxed_in": "r²SCAN", "starting_structure": "a measured one from the Crystallography Open Database"}, "ground_state": {"method": "r²SCAN", "program": "our DFT code", "energy_above_hull_meV_per_atom": 0, "magnetic_order": "none"}, "notes_on_the_results": {"notes": ["VASP then ran DD-RSH-CAM on two of the defect's structures and on the perfect cell, with the atoms held. Those are the states that were stable in r²SCAN or might become so, and the hybrid hasn't tested any other charge. The valence-band top is the perfect cell's highest level, moved by r²SCAN's step from its k-point to the true top, and the gap of 2.6 eV is DD-RSH-CAM's by our DFT code. DD-RSH-CAM's share of exact exchange falls from 100% at short range to 16% at long range, which is the inverse of the crystal's electronic permittivity, and is half way between at 0.4 Å.", "As the Fermi level rises through the gap, the defect's charge goes from +1 to 0. (+1/0) is shallow: no deeper state of its electron was found, and a hydrogen-like model with a calculated band mass of 0.54 free-electron masses binds it by roughly 0.017 eV. No negative state was found to be stable in the gap.", "Counting from the valence-band top, the study from r²SCAN's energies, in HSE06's gap of 2.3 eV, has (+1/0) shallow, about 0.017 eV from the conduction-band bottom by a hydrogen-like model.", "At a charge of +1, it has 5 S at 2.69 to 2.84 Å and 4 Zn at 4.02 to 4.06 Å, where Ba had 10 S at 3.42 Å and 4 Zn at 4.00 Å (of which 5 S are now 3.86 to 4.19 Å away), and lies 0.8 Å off the site.", "In DD-RSH-CAM some of the charge is in a band at a charge of 0, so that state is left out.", "Much of the conduction-band bottom lies on La, whose 4f levels r²SCAN misplaces, so the defect's levels are less sure than usual. At a charge of −1 the extra electrons spread widely from each of the search's usual starting structures that settled in PBEsol, whose conduction band lies too low. So four distorted starting structures were relaxed again at a k-point where that band lies 0.52 eV higher. None gave a settled structure with those electrons localised in the gap. A DX centre isn't ruled out.", "These further numbers aren't settled. A state at a charge of 0 isn't counted, since some of the charge is in a band. If it is counted, then by DD-RSH-CAM's own states, at +1 and 0, (+1/0) lies 0.11 eV below the conduction-band bottom. The energy of so spread an electron depends on the cell. At its one k-point, the perfect crystal's lowest empty level lies 0.40 eV above the conduction-band bottom, and the electron gains up to 0.24 eV by exchange with itself."]}, "run_times": {"this_property": ["Our DFT code, r²SCAN DFPT permittivity and Born charges with their ground state (18 atoms, 32 k-points, further k-points of its own for the field's response): 27 s on 16 vCPUs (AMD EPYC).", "Our DFT code, RPA@r²SCAN dielectric matrix at one q-point with its ground state (18 atoms, 1 k-point, 1,829 empty bands, 150 eV screening cutoff): 45 s on 16 vCPUs (AMD EPYC).", "Our DFT code, DD-RSH-CAM single point (18 atoms, 3×3×3 k-mesh): 99 s on 16 vCPUs (AMD EPYC).", "Our DFT code, DD-RSH-CAM's screened stand-in single point with band energies (18 atoms, 3×3×3 k-mesh, bands at 1 k-point): 1.9 min on 16 vCPUs (AMD EPYC).", "Our DFT code, r²SCAN single point (18 atoms, 3×3×3 k-mesh): 11 s on 4 vCPUs (AMD EPYC).", "Our DFT code, HSE06 single point with band energies (18 atoms, 3×3×3 k-mesh, bands at 1 k-point): 1.8 min on 16 vCPUs (AMD EPYC).", "Our DFT code, r²SCAN single point with band energies (18 atoms, 75 k-points, bands at 4 k-points): 19 s on 4 vCPUs (AMD EPYC).", "Our DFT code, r²SCAN DFPT Γ-point phonons, permittivity and Born charges with their ground state (18 atoms, 32 k-points, further k-points of its own for the field's response): 43 s on 16 vCPUs (AMD EPYC).", "pydefect, finite-size charge corrections, 13 runs: 3 to 4 s each on 4 vCPUs (AMD EPYC), summing to 43 s.", "Its runs, timed or not, include those on the perfect crystal, and the semilocal search for the defect's structures."]}}